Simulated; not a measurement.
{"formula": "PuB6", "space_group": "Pm-3m", "property": "thermal expansion", "method": {"name": "the quasi-harmonic approximation to first order (Grüneisen's relation), by finite displacements in r²SCAN", "program": "The DFT code for the forces and stresses, with our own scripts for the phonons and their sums", "known_error": "In our test of r²SCAN on 24 metals, mostly elements, the mean coefficient near 300 K was typically 10% from the measured one, and nine in ten were within 27%."}, "notes": ["The phonons are frozen waves at 6 special wavevectors, in supercells of up to 42 atoms, with the crystal pulled and pushed by up to 0.8%.", "The modes and the stiffness are kept as at 0 K, so above 300 K a real crystal's coefficient usually rises further than these do.", "The full quasi-harmonic approximation, which lets the crystal soften as it swells and here, as a simplification, takes each frequency as a straight line in the strain, is no surer than the first order.", "The listed modes are at the volume of 0 K, and their Grüneisen parameters are for pressure from all sides. A single mode's is less sure than a group's, above all at a low frequency.", "Left out are defects, melting and other changes of phase, and any anharmonicity beyond the modes' shift with strain.", "The spins are held in their order of 0 K at every temperature, so the change of volume as that order is lost, as in Invar, is left out too, as is their heat capacity.", "In our test of r²SCAN on magnetic metals, the mean coefficient was 1% too high for Fe, 18% too high for Co, 19% too low for Ni (against values from memory), and 2.4 times the measured one for Cr, which is near its Néel point.", "A mean coefficient is over the directions, and at one temperature unless a range is named. The bulk moduli are Reuss's bound. Those at 0 and 300 K are the static lattice's at those temperatures' volumes, so they have only the softening that comes from swelling. The modes are grouped by frequency, and their Grüneisen parameters are weighted by heat capacity. Those, the thermal pressures and any compliances are at the volume of 0 K with zero-point motion, and the mean coefficient is the thermal pressure over three times the modulus there.", "Wavevectors q are in the reciprocal axes of the conventional cell.", "The vibrations are calculated without spin–orbit coupling, which can shift them with such heavy atoms.", "We haven't tested the vibrations of any compound of Np, Pu, Am or Cm against measurement.", "The remaining notes are on the crystal's structure and ground state.", "A partly filled 5f shell has several states in r²SCAN, and a calculation can end in one that is up to 0.1 eV per atom above the lowest, with another gap and another ranking of the magnetic orders. In our tests, r²SCAN's volumes for metals with moments on plutonium ran from 6% too small to 10% too large.", "The ground state's moments on plutonium are the spins alone, without the orbital moments that spin–orbit coupling brings. The real moments on plutonium, and their order, may be quite different, and in many such metals they vanish.", "DFT can miss strong correlation in the 5f bands of plutonium, so the real states at the Fermi level may be quite different.", "r²SCAN can give a metal moments that are too large, or that the real one lacks, and can choose the wrong order."], "values": {"mean_linear_expansion_at_300_K_1e-6_per_K": 5.1, "mean_linear_expansion_by_temperature_1e-6_per_K": {"100 K": 2.8, "200 K": 3.9, "300 K": 5.1, "400 K": 6.0, "500 K": 6.7, "700 K": 7.5, "1000 K": 8.1, "1300 K": 8.4}, "mean_linear_expansion_from_300_to_1000_K_1e-6_per_K": 7.1, "fully_quasi_harmonic_expansion_at_300_K_1e-6_per_K": 5.2, "electrons_part_of_expansion_1e-6_per_K": 0.1, "mean_gruneisen_parameter_at_300_K": 1.11, "mean_frequency_by_third_of_the_modes_cm-1": {"lowest": 223, "middle": 598, "highest": 992}, "gruneisen_parameter_by_third_of_the_modes": {"lowest": 1.4, "middle": 0.7, "highest": 1.0}, "part_of_mean_expansion_by_third_of_the_modes_1e-6_per_K": {"lowest": 3.4, "middle": 1.0, "highest": 0.6}, "thermal_pressure_at_300_K_MPa_per_K": 2.5, "zero_point_swelling_percent_of_volume": 1.03, "volume_at_300_K_Å3_per_atom": 10.07, "density_at_300_K_g_per_cm3": 7.28, "static_bulk_modulus_GPa": 170, "bulk_modulus_at_0_K_GPa": 165, "bulk_modulus_at_300_K_GPa": 164, "heat_capacity_at_constant_pressure_at_300_K_J_per_K_mol_atoms": 13.8, "specific_heat_at_300_K_J_per_g_K": 0.313, "electrons_part_of_heat_capacity_J_per_K_mol_atoms": 0.2, "calculated_wavevectors": [{"at": "q = (1/6, 0, 0)", "percent_of_zone": 7.4, "modes_as_cm-1_and_gruneisen_parameter": [[39, 1.2], [39, 1.2], [65, 2.0], [168, 1.9], [168, 1.9], [253, 1.49], [495, 0.9], [495, 0.9], [516, 1.23], [571, 0.19], [571, 0.19], [577, -0.11], [708, 0.8], [727, 0.87], [727, 0.87], [865, 0.97], [882, 0.97], [882, 0.97], [1159, 1.33], [1161, 1.3], [1286, 1.42]]}, {"at": "X", "percent_of_zone": 3.7, "modes_as_cm-1_and_gruneisen_parameter": [[62, 2.7], [62, 2.7], [73, 2.1], [240, 0.76], [240, 0.76], [428, -0.04], [428, -0.04], [451, 1.3], [529, 1.19], [549, 0.87], [549, 0.87], [577, -0.12], [716, 0.89], [735, 0.94], [735, 0.94], [830, 0.83], [915, 0.87], [915, 0.87], [1154, 1.3], [1168, 1.41], [1258, 1.41]]}, {"at": "q = (1/3, 1/6, 0)", "percent_of_zone": 29.6, "modes_as_cm-1_and_gruneisen_parameter": [[61, 2.4], [66, 2.5], [73, 2.2], [216, 0.69], [285, 0.93], [381, 0.94], [452, 0.65], [454, 0.26], [530, 0.21], [535, 1.04], [565, 0.67], [586, 0.31], [719, 0.9], [728, 0.95], [733, 0.99], [839, 0.85], [901, 0.92], [912, 0.87], [1155, 1.33], [1169, 1.36], [1258, 1.42]]}, {"at": "q = (1/2, 1/3, 0)", "percent_of_zone": 14.8, "modes_as_cm-1_and_gruneisen_parameter": [[65, 2.6], [73, 2.4], [77, 2.1], [274, 0.17], [284, -0.03], [430, -0.02], [445, 1.07], [467, 0.07], [489, 1.17], [581, 0.68], [588, 0.56], [589, 0.69], [721, 0.97], [724, 0.97], [739, 1.1], [790, 0.75], [897, 0.93], [943, 0.8], [1169, 1.34], [1174, 1.38], [1229, 1.39]]}, {"at": "q = (1/3, 1/3, 1/6)", "percent_of_zone": 29.6, "modes_as_cm-1_and_gruneisen_parameter": [[68, 2.6], [70, 2.4], [74, 2.2], [304, 0.31], [307, 0.54], [389, 0.43], [424, 0.66], [494, 0.55], [503, 0.35], [566, 0.77], [577, 0.63], [595, 0.53], [722, 1.0], [723, 1.01], [734, 1.11], [817, 0.76], [876, 0.83], [940, 0.93], [1166, 1.35], [1175, 1.36], [1231, 1.41]]}, {"at": "q = (1/2, 1/3, 1/3)", "percent_of_zone": 14.8, "modes_as_cm-1_and_gruneisen_parameter": [[72, 2.5], [74, 2.4], [78, 2.1], [278, -0.05], [291, -0.12], [311, 0.18], [512, 0.65], [529, 0.41], [583, 0.64], [587, 0.64], [590, 0.69], [599, 0.57], [719, 1.11], [723, 1.14], [725, 1.13], [785, 0.74], [829, 0.74], [962, 1.01], [1180, 1.36], [1180, 1.33], [1210, 1.36]]}]}, "measured": ["Measured: density 7.25 g/cm³ (approximate).", "Measured: density 7.249 g/cm³ (cubic).", "Measured: volume 10.14 Å³/atom (diffraction)."], "structure": {"cell": {"a": 4.113}, "sites": [["Pu", "1a", 0, 0, 0], ["B", "6f", 0.1993, 0.5, 0.5]], "relaxed_in": "r²SCAN", "starting_structure": "a measured one from the Crystallography Open Database"}, "ground_state": {"method": "r²SCAN", "program": "dft", "energy_above_hull_meV_per_atom": 0, "magnetic_order": "antiferromagnetic"}, "notes_on_the_results": {"notes": ["As a check, a set that samples the zone more coarsely (3 special wavevectors, in supercells of up to 28 atoms) gives a mean coefficient of 5.0 × 10⁻⁶/K and a mean Grüneisen parameter of 1.09, both at 300 K. Both sets were chosen from the lattice alone, since none of the learned potentials could guide the choice.", "In the coarser set of wavevectors, the Grüneisen parameters of the groups of modes differ by up to 0.07, and their mean frequencies by up to 2%.", "Modes with a negative Grüneisen parameter cancel under 1% of what the rest adds to the mean coefficient. In the coarser set that share is 1%.", "In DFT the crystal has no imaginary mode at the wavevectors that were calculated for these numbers, at the volume that it has at rest. The electrons are smeared by 0.25 eV, which can hide an instability that comes from states near the Fermi level. But in the learned potential PET-OMat, which relaxes the structure in place of DFT, the crystal has modes with next to no frequency. None of the distortions that DFT tried, which a separate search in learned potentials chose and which were frozen in with nothing relaxed, lowers its energy by as much as 0.3 meV per atom. If it has a very soft mode after all, so few wavevectors miss what that adds.", "Pu keeps one valence at every temperature here, though in some real metals that changes, and the volume with it.", "In a metal with 5f electrons the expansion can be far too low, perhaps since spin–orbit coupling and strong correlation are left out.", "A separate calculation of its harmonic spectrum, by frozen waves, found no imaginary mode at its own wavevectors.", "The remaining notes are on the crystal's structure and ground state.", "Spin–orbit coupling takes the ground state's density of states at the Fermi level from 0.36 to 0.21 per eV per atom."]}, "run_times": {"this_property": ["The learned potential PET-OMat, relaxation, and quasi-harmonic phonons in supercells (7-atom unit cell): 43 s on 4 vCPUs (AMD EPYC).", "The learned potential PET-OMat, search for soft phonons and shears in small supercells, with nothing relaxed (14-atom unit cell, 7 irreducible q-points): 18 s on 4 vCPUs (AMD EPYC).", "The learned potential PET-MAD, search for soft phonons and shears in small supercells, with nothing relaxed (14-atom unit cell, 7 irreducible q-points): 20 s on 4 vCPUs (AMD EPYC).", "r²SCAN single point, 91 runs (spin-polarised): from 7 s (14 atoms, 648 k-points) to 10 min (42 atoms, 98 k-points) on 16 vCPUs, summing to 4.9 h.", "Together these used 78 vCPU-hours."]}}